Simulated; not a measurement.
{"formula": "Co3Sn4", "space_group": "C2/m", "property": "magnetic ground state among collinear orders", "method": {"name": "r²SCAN", "program": "dft", "known_error": "On metals of V to Ni other than oxides and halides in our tests, it told rightly whether a magnet has a net moment or is an antiferromagnet in 82 of 96, made strong magnets' net moments 14% too large on average, and gave moments to 13 of 22 that have no magnetic order. Its competing phases and elements may have used one too. Put on one zero, their energies agreed within 0.13 meV per atom in nine of ten, but about one magnetic run in fifty ended in another state."}, "notes": ["The moments are spins alone, and a site's is that within a sphere whose radius is about 0.4 of its atom's shortest bond.", "A label such as Co1 counts that element's sites, in the structure's order.", "The values with spin–orbit coupling rest on a further run, with no atom moved and the spins started along c. All the others leave it out.", "r²SCAN puts the magnetic metals Cr, Fe and Co too low in energy beside many of their compounds, so one that has been made can seem unstable, most of all where that element is among its competing phases. r²SCAN puts grey tin, the reference for Sn, about 0.1 eV per atom too far below white tin, the metal (against the real difference in Mehl et al., arXiv:2010.07168). So a metal's formation energy can be about 0.1 eV too high for each Sn atom, as our fit to measured intermetallics also finds, with a wide scatter. That changes its energy above the hull only where elemental Sn is a competing phase.", "r²SCAN can give a metal moments that are too large, or that the real one lacks, and can choose the wrong order."], "caution": "Some of these results are doubtful; see the notes after them.", "structure": {"cell": {"a": 12.385, "b": 3.99, "c": 5.271, "beta": 105.34}, "sites": [["Co", "2a", 0, 0, 0], ["Co", "4i", 0.2205, 0, 0.3632], ["Sn", "4i", 0.1692, 0, 0.8276], ["Sn", "4i", 0.4346, 0, 0.6961]], "relaxed_in": "r²SCAN", "starting_structure": "a calculated one from the Alexandria database"}, "values": {"magnetic_order": "antiferromagnetic", "kind_of_order_is_decided_in_this_method": true, "net_moment_μB_per_formula_unit": 0.0, "site_moments_μB": {"Co1": [0.23, -0.23], "Co2": [1.56, -1.56]}, "with_spin_orbit": {"sizes_of_spin_moments_μB": {"Co": {"from": 0.23, "to": 1.56}}}, "without_it_on_the_same_k_points": {"sizes_of_spin_moments_μB": {"Co": {"from": 0.24, "to": 1.56}}}, "list_of_orders": [{"order": "the ground state's order (spins opposed in none of the Co2–Co2 pairs at 2.44 Å, all at 4.55 Å, all of the Co1–Co2 pairs at 4.82 Å and none of the Co2–Co2 pairs at 5.83 Å)", "energy_meV_per_magnetic_atom": -15.5}, {"order": "spins opposed in none of the Co2–Co2 pairs at 2.44 Å, all at 4.55 Å and all at 5.83 Å (1.6 μB on only 2/3 of the Co)", "energy_meV_per_magnetic_atom": -10.8}, {"order": "parallel spins", "energy_meV_per_magnetic_atom": 0}, {"order": "spins opposed in all of the Co2–Co2 pairs at 2.44 Å, all at 4.55 Å, all of the Co1–Co2 pairs at 4.82 Å and none of the Co2–Co2 pairs at 5.83 Å", "energy_meV_per_magnetic_atom": 143}]}, "ground_state": {"method": "r²SCAN", "program": "dft", "energy_above_hull_meV_per_atom": 70}, "notes_on_the_results": {"notes": ["By their coarse meshes of k-points, the list's energies can be several meV off.", "Spins are parallel out to 3.99 Å, and opposed in all of the Co2–Co2 pairs at 4.54 Å and in all at 5.27 Å. That leaves out the Co atoms with smaller moments.", "This is the lowest state found from 13 collinear starts. The list's distances and energies, per magnetic atom, are from rougher runs with fewer k-points, on the structure relaxed from parallel spins. With the two compared states relaxed and with the full k-points, this state lies 16.8 meV per magnetic atom below parallel spins. The list leaves out further states, from +14.2 up. The atoms that count as magnetic here are 2/3 of the Co."]}}